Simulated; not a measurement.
{"formula": "Ti9Ga2Al", "space_group": "P4/mmm", "property": "orbital make-up of the electronic states", "method": {"name": "r²SCAN, with Löwdin's projections of the states", "program": "our DFT code", "known_error": "In our tests on 61 crystals, our DFT code and VASP agreed within 0.05 eV on a centre and 1 point on a share nine times in ten, but another choice of orbitals often changes a share by 10 to 60% of itself, and typically moves a centre by 0.1 eV, or by 0.3 for an early metal's d and 0.7 for a metal's p."}, "notes": ["Our DFT code projects the states on free atoms' orbitals, made orthogonal by Löwdin's method, and our own script averages over energy, so counts and shares are approximate.", "A shell's centre is the mean energy of the middle 80% of its filled states, over all its element's atoms, and its marks are the means around their 10% and 90% points. Its count includes its share of the bonds, so a formally empty shell has one too.", "Energies are from the Fermi level, and states are counted down to −17 eV. A shell may have gaps between its marks, so its centre is a mean and needn't be a level. Weight in a distant band can pull a mark far out, and the centre too.", "Densities of states are of both spins, and are converged to about 5%, except beside narrow peaks and in dips. Those at the Fermi level are averaged over about 0.1 eV, so beside a steep edge they take in its tail.", "The rest of the states lies in shells that aren't named, such as most elements' outer s, or in no orbital, as between the atoms. Most metals' empty p shells aren't projected on, so their neighbours' counts and shares take in part of that weight."], "caution": "The crystal's structure or ground state is in some doubt; see the notes after the results.", "structure": {"cell": {"a": 4.036, "c": 12.014}, "sites": [["Ti", "1a", 0, 0, 0], ["Ti", "2e", 0, 0.5, 0.5], ["Ti", "2g", 0, 0, 0.3352], ["Ti", "4i", 0, 0.5, 0.1681], ["Ga", "2h", 0.5, 0.5, 0.3341], ["Al", "1c", 0.5, 0.5, 0]], "relaxed_in": "r²SCAN", "starting_structure": "a calculated one from the Alexandria database"}, "values": {"filled_shells": {"Ti 3d": {"electrons_per_atom": 2.9, "centre_eV": -1.3, "lower_mark_eV": -3.3, "upper_mark_eV": -0.3}, "Ga 4s": {"electrons_per_atom": 1.2, "centre_eV": -7.07, "lower_mark_eV": -8.1, "upper_mark_eV": -4.6}, "Ga 4p": {"electrons_per_atom": 2.7, "centre_eV": -2.64, "lower_mark_eV": -4.4, "upper_mark_eV": -1.4}, "Al 3p": {"electrons_per_atom": 2.6, "centre_eV": -2.51, "lower_mark_eV": -4.4, "upper_mark_eV": -1.3}}, "states_at_the_fermi_level_per_eV_per_atom": 0.87, "mean_states_per_eV_per_atom_in_ranges_from_the_fermi_level": {"−1.5 to 0 eV": 0.93, "−0.3 to 0 eV": 0.93, "0 to 0.3 eV": 0.78, "0 to 1.5 eV": 0.93}, "shares_at_the_fermi_level_percent": {"Ti 3d": 85, "Ga 4p": 3, "Al 3p": 2, "the rest": 10}, "states_at_the_fermi_level_per_eV_per_atom_of_its_element": {"Ti 3d": 0.99, "Ga 4s": 0.013, "Ga 4p": 0.18, "Al 3p": 0.16}}, "ground_state": {"method": "r²SCAN", "program": "our DFT code", "energy_above_hull_meV_per_atom": 17, "magnetic_order": "antiferromagnetic"}, "notes_on_the_results": {"notes": ["Within 1.5 eV of the Fermi level the density of states, per eV and atom and averaged over about 0.1 eV, is highest (1.78) at +0.65 eV. It stays above half of that from +0.23 to +0.88 eV. Within 1.5 eV of the Fermi level it is lowest (0.26) at +1.20 eV.", "The remaining notes are on the crystal's structure and ground state.", "DFT often gives a metal weak moments that the real one lacks, so this one's may not be real."]}, "run_times": {"this_property": ["Our DFT code, r²SCAN single point with density of states (24 atoms, 243 k-points, 768-point k-mesh for the density of states, spin-polarised): 63 s on 16 vCPUs (AMD EPYC)."]}}